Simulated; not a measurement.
{"formula": "ScNi4Pt", "space_group": "F-43m", "property": "magnetic ground state among collinear orders", "method": {"name": "r²SCAN", "program": "dft", "known_error": "On metals of V to Ni other than oxides and halides in our tests, it told rightly whether a magnet has a net moment or is an antiferromagnet in 82 of 96, made strong magnets' net moments 14% too large on average, and gave moments to 13 of 22 that have no magnetic order. Its competing phases and elements may have used any of our builds. Put on one zero, their energies agreed within 0.13 meV per atom in nine of ten, but about one magnetic run in fifty ended in another state."}, "notes": ["The moments are spins alone, and a site's is that within a sphere whose radius is about 0.4 of its atom's shortest bond.", "The values with spin–orbit coupling rest on a further run, with no atom moved and the spins started along c. All the others leave it out.", "Moments that are too large can reverse the polarisation's sign, as they do in iron.", "In our tests r²SCAN made most magnetic metals' net moments too large, a few by over half. A weak moment can be several times too large, and even a large one may not be real."], "caution": "Some of these results are doubtful; see the notes after them.", "values": {"magnetic_order": "ferromagnetic", "kind_of_order_is_decided_in_this_method": true, "net_moment_μB_per_formula_unit": 1.89, "magnetisation_T": 0.29, "site_moments_μB": {"Sc": -0.12, "Ni": 0.53, "Pt": 0.16}, "spin_polarisation_at_fermi_level_percent": -66, "with_spin_orbit": {"sizes_of_spin_moments_μB": {"Ni": 0.49, "Pt": 0.15}, "net_spin_moment_μB_per_formula_unit": 1.71}, "without_it_on_the_same_k_points": {"sizes_of_spin_moments_μB": {"Ni": 0.52, "Pt": 0.17}, "net_spin_moment_μB_per_formula_unit": 1.85}, "list_of_orders": [{"order": "parallel spins", "energy_meV_per_magnetic_atom": 0}, {"order": "spins opposed in half of the Ni–Ni pairs at 2.40 Å (0.4 μB on Ni)", "energy_meV_per_magnetic_atom": 11.3}, {"order": "spins opposed in 2/3 of the Ni–Ni pairs at 2.40 Å (0.3 μB on Ni)", "energy_meV_per_magnetic_atom": 11.4}, {"order": "no moments", "energy_meV_per_magnetic_atom": 17.4}]}, "structure": {"cell": {"a": 6.711}, "sites": [["Sc", "4a", 0, 0, 0], ["Ni", "16e", 0.6237, 0.6237, 0.6237], ["Pt", "4c", 0.25, 0.25, 0.25]], "relaxed_in": "r²SCAN", "starting_structure": "a calculated one from the Alexandria database"}, "ground_state": {"method": "r²SCAN", "program": "dft", "energy_above_hull_meV_per_atom": 18}, "notes_on_the_results": {"notes": ["By their coarse meshes of k-points, the list's energies can be several meV off.", "The polarisation is averaged over about 0.1 eV, and is negative since it favours the minority spin.", "This is the lowest state found from eight collinear starts. The list's distances and energies, per Ni, are from rougher runs with fewer k-points, on the structure relaxed from parallel spins. With the two compared states relaxed and with the full k-points, the best other state lies 11.0 meV per Ni higher."]}}